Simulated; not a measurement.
{"formula": "Tl2Pa3Se8", "space_group": "C2/m", "property": "electric field gradients and quadrupole couplings", "method": {"name": "r²SCAN+rVV10", "program": "dft", "known_error": "In our tests on 74 crystals, none a known magnet or with a U, 83 quadrupole couplings lay typically 10% from the measured ones, but small ones can be far off, and in four salts with nearly degenerate d orbitals Fe's Mössbauer splittings were mostly 1.6 to 3 times too large."}, "notes": ["The gradients are for atoms at rest. Vzz is the tensor's principal value of largest size. A site's number counts its element's sites in the structure's order.", "Spin–orbit coupling is left out, which can move the gradients at and beside Tl and Pa. In our tests it moved some heavy elements' by next to nothing, and Bi's in Bi₂Se₃ by over half.", "We haven't compared a gradient at Tl with measurement, so the known error doesn't cover it.", "The gradients are those of the magnetic state, whose order, uneven filling of the orbitals or slight distortion can give a site a gradient or an asymmetry that the structure's symmetry forbids. Where it makes a site's atoms differ, the largest is given.", "The remaining notes are on the crystal's structure and ground state.", "Few compounds of Pa have been made, so a missing competing phase is likelier than usual.", "A partly filled 5f shell has several states in r²SCAN, and a calculation can end in one that is up to 0.1 eV per atom above the lowest, with another gap and another ranking of the magnetic orders.", "r²SCAN puts the filled 5f levels of protactinium too high and the empty ones too low, so the real gap may be much wider than r²SCAN's.", "The ground state's two gaps alone don't show whether spin–orbit coupling has inverted the bands.", "r²SCAN+rVV10 can choose the wrong magnetic order, or give one to a crystal that really has none."], "caution": "Some of these results are doubtful; see the notes after them.", "structure": {"cell": {"a": 15.334, "b": 8.303, "c": 7.247, "beta": 108.57}, "sites": [["Tl", "4i", 0.2663, 0, 0.8371], ["Pa", "2a", 0, 0, 0], ["Pa", "4h", 0, 0.2574, 0.5], ["Se", "4i", 0.1047, 0, 0.3976], ["Se", "4i", 0.3855, 0, 0.5406], ["Se", "8j", 0.1031, 0.2315, 0.8935]], "relaxed_in": "r²SCAN+rVV10", "starting_structure": "a calculated one from the Alexandria database"}, "values": {"sites": {"Tl": {"Vzz_1e21_V_per_m2": -5.9, "asymmetry": 0.66}, "Pa1": {"Vzz_1e21_V_per_m2": null}, "Pa2": {"Vzz_1e21_V_per_m2": null}, "Se1": {"Vzz_1e21_V_per_m2": -2.06, "asymmetry": 0.33, "Vzz_axis": "at 62° to its shortest bond (to Pa)"}, "Se2": {"Vzz_1e21_V_per_m2": 3.76, "asymmetry": 0.63, "Vzz_axis": "along c"}, "Se3": {"Vzz_1e21_V_per_m2": -3.84, "asymmetry": 0.43, "Vzz_axis": "at 31° to its shortest bond (to Pa)"}}}, "ground_state": {"method": "r²SCAN+rVV10", "program": "dft", "energy_above_hull_meV_per_atom": 72, "magnetic_order": "ferromagnetic", "kind_of_order_is_decided_in_this_method": false}, "notes_on_the_results": {"notes": ["In 10²¹ V/m², Vzz comes out as +21.2 (asymmetry 0.71) at Pa1 and −13.9 (asymmetry 0.31) at Pa2. That isn't given as a value, since the f shell may be partly filled, and this calculation can't be relied on for which of its orbitals are filled.", "By Löwdin's projections, Se1's p orbital along the axis of Vzz holds 1.48 electrons, and the two across it 1.46 each on average; Se2's p orbital along the axis of Vzz holds 1.46 electrons, and the two across it 1.47 each on average; Se3's p orbital along the axis of Vzz holds 1.46 electrons, and the two across it 1.46 each on average. These counts move charge from anions to cations, so they compare only between sites with like neighbours, and to about 0.03 electron. In our tests an imbalance of under 0.2 electron followed the gradient poorly.", "The remaining notes are on the crystal's structure and ground state.", "The ground state's moments on protactinium are the spins alone, without the orbital moments that spin–orbit coupling brings. The real moments on protactinium, and their order, may be quite different, or they may vanish.", "The magnetic order is undecided, since the lowest states are too close to rank with confidence."]}, "run_times": {"this_property": ["r²SCAN+rVV10 single point with electric field gradients, 2 runs (13 atoms, spin-polarised): 2.0 min (224 k-points) and 4.2 min (512 k-points) on 16 vCPUs (Intel Xeon).", "r²SCAN+rVV10 single point (13 atoms, 240 k-points, spin-polarised): 2.3 min on 16 vCPUs (Intel Xeon).", "Together these used 2.3 vCPU-hours."]}}